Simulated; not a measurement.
{"formula": "V3Pd", "space_group": "Pm-3n", "property": "electron–phonon coupling and superconductivity", "method": {"name": "An attempt at harmonic phonons and their coupling to the electrons by linear response in r²SCAN, without spin–orbit coupling, and then at the isotropic Eliashberg equations, with an assumed μ* of 0.13, the conventional value (arXiv:cond-mat/9604124), which we take at the phonons' root mean square energy", "program": "dft", "known_error": "In our tests on 39 superconductors it gave 0.3 to 5.5 times the measured transition temperature, and typically 1.3 times, on 20 its λ was typically 1.5 times the value inferred from experiment, and a few metals that hardly superconduct, or don't, got transitions of up to 12 K."}, "notes": ["In our test, V and two compounds of Ni got three to five times their measured transitions, and other crystals that are rich in V, Cr or Ni may too.", "The remaining notes are on the crystal's structure and ground state.", "r²SCAN can give a metal moments that are too large, or that the real one lacks, and can choose the wrong order."], "caution": "Some of these results are doubtful; see the notes after them.", "structure": {"cell": {"a": 4.799}, "sites": [["V", "6c", 0.25, 0, 0.5], ["Pd", "2a", 0, 0, 0]], "relaxed_in": "r²SCAN", "starting_structure": "a measured one from the Crystallography Open Database"}, "values": {"electron_phonon_coupling_lambda": null, "superconducting_temperature_K": null}, "ground_state": {"method": "r²SCAN", "program": "dft", "energy_above_hull_meV_per_atom": 4, "magnetic_order": "antiferromagnetic"}, "notes_on_the_results": {"notes": ["No value is given. The ground state has moments, which a run in PBEsol didn't keep, and this calculation is of the crystal without them.", "The run's numbers follow all the same. They may be far off.", "The DFT code relaxed the crystal again in r²SCAN, where its volume is 1.1% smaller. Linear response gave its harmonic phonons and their coupling to the electrons, on a mesh that stands for a supercell 14 Å wide. The electrons' smearing of 0.4 eV, with which the phonons were calculated, can hide a weak charge-density wave. For the sums over the Fermi surface, the phonons and their coupling were interpolated onto a much denser mesh.", "Coupling: λ = 1.24, with 1.83 states per eV per atom at r²SCAN's Fermi level. The density of states is averaged over much less than 0.1 eV, and a mean over that range differs from it. The phonons that couple have a logarithmic mean of 22.1 meV and a root mean square of 23.9 meV, so λ⟨ω²⟩ = 710 meV². That product goes inversely as the mass of the atoms that move, so it weighs light atoms most, and compares the strength of scattering only between crystals of like masses. The highest phonon is 37.3 meV.", "Phonons under 23.3 meV give half of λ. By wavevector, the 44% of the zone that couples most strongly gives half. The three lowest of the 24 branches give 13%. By the atoms that move, V gives 0.94 and Pd gives 0.30.", "Transition: the isotropic Eliashberg equations give 22.0 K with an assumed repulsion of μ* = 0.13 at the phonons' root mean square energy, 25.3 K with 0.10 and 18.9 K with 0.16. McMillan's formula gives 21.3 K, and Allen and Dynes's 22.8 K.", "The anisotropic equations, which let the gap vary over the Fermi surface as it can in a clean crystal, and follow the density of states away from the Fermi level, give 24.3 K. At a quarter of that temperature, the middle 90% of the states at the Fermi level have gaps of 3.47 to 4.77 meV, a spread of 31% of their mean.", "The coupling makes the electrons 1 + λ = 2.24 times as heavy, and with that their heat capacity over the temperature is γ = 38.73 mJ/(mol K²) per formula unit. The bands alone give a plasma energy of E = 2.8 eV and a Fermi speed of v = 0.15 × 10⁶ m/s, in the mean over directions. Without defects, the London penetration depth is then ħc√(1 + λ)/E = 106 nm. Mitrović's fit gives a superconducting gap of Δ = 3.89 meV for the isotropic transition, and so a coherence length of ħv/(πΔ(1 + λ)) = 3.58 nm.", "With an eighth of the points on the mesh for the Fermi surface, λ comes out 7% lower, and the transition 2.6 K lower. That is usually mostly the coarser mesh's own error, and no error bar. The full mesh's density of states is within 3% of the converged one. The phonons' own mesh wasn't refined. The phonons were calculated directly at none of the wavevectors that would double the primitive cell, so an instability there could be missed.", "The Fermi level lies on a narrow peak, where the density of states is 33% above its mean over about 0.2 eV either way. The smeared phonons don't feel that peak, and scattering would wash it out, so λ may be too high. Spin fluctuations are left out, and if they are strong here they would lower the transition, or remove it.", "The remaining notes are on the crystal's structure and ground state.", "Learned potentials relaxed some other structures of this formula and put them higher, and DFT didn't calculate them, so one may still be lower."]}, "run_times": {"this_property": ["r²SCAN single point, 2 runs (8 atoms): 7 s (5×5×5 k-mesh) and 11 s (864 k-points) on 4 vCPUs (AMD EPYC).", "r²SCAN relaxation (8 atoms, 500 k-points, 5 steps): 14 s on 4 vCPUs (AMD EPYC).", "r²SCAN DFPT electron–phonon coupling with its ground state, Boltzmann resistivity and Eliashberg equations (8 atoms, 6×6×6 k-mesh, 3×3×3 q-mesh, 18×18×18 fine k- and q-mesh): 50 min on 16 vCPUs (AMD EPYC).", "Together these used 13 vCPU-hours."]}}